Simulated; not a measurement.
{"formula": "MnAu2(CN)8·8H2O", "space_group": "P-1", "property": "band gap", "method": {"name": "HSE06, without phonons or spin–orbit coupling, but for the values that name the coupling", "program": "dft", "known_error": "In our tests on eight chalcogenides of divalent manganese, HSE06 missed the measured gap by 0.3 eV on average, and was about 1 eV too narrow in the one oxide."}, "notes": ["The least direct gap is taken within one spin.", "Excitations within a partly filled d shell can absorb light far below this gap.", "That is with the moments along c, and is only an estimate, since a magnet's band edges may be other states in the two methods.", "Coordinates of k are in the reciprocal axes of the conventional cell.", "The remaining notes are on the crystal's structure and ground state.", "r²SCAN+rVV10 can choose the wrong magnetic order, or give one to a crystal that really has none."], "caution": "The crystal's structure or ground state is in some doubt; see the notes after the results.", "structure": {"cell": {"a": 6.406, "b": 8.312, "c": 10.249, "alpha": 93.72, "beta": 104.51, "gamma": 99.54}, "sites": [["Mn", "1a", 0, 0, 0], ["Au", "1f", 0.5, 0, 0.5], ["Au", "1g", 0, 0.5, 0.5], ["C", "2i", 0.0063, 0.4248, 0.6813], ["C", "2i", 0.0984, 0.7299, 0.5891], ["C", "2i", 0.3272, 0.0077, 0.3103], ["C", "2i", 0.4519, 0.2236, 0.5525], ["O", "2i", 0.0181, 0.2654, 0.0303], ["O", "2i", 0.2671, 0.0324, 0.9074], ["O", "2i", 0.4013, 0.4518, 0.163], ["O", "2i", 0.4118, 0.7018, 0.0007], ["N", "2i", 0.0158, 0.3844, 0.7878], ["N", "2i", 0.156, 0.8628, 0.6422], ["N", "2i", 0.2312, 0.0128, 0.1997], ["N", "2i", 0.4271, 0.3536, 0.5842], ["H", "2i", 0.0206, 0.3112, 0.944], ["H", "2i", 0.1478, 0.3315, 0.0972], ["H", "2i", 0.2435, -0.0042, 0.8118], ["H", "2i", 0.262, 0.7227, 0.973], ["H", "2i", 0.3928, 0.125, 0.9355], ["H", "2i", 0.4059, 0.6181, 0.0642], ["H", "2i", 0.4727, 0.4969, 0.2567], ["H", "2i", 0.4995, 0.393, 0.1265]], "relaxed_in": "r²SCAN+rVV10", "starting_structure": "a measured one from the Crystallography Open Database"}, "values": {"band_gap_eV": 3.57, "gap_type": "between opposite spins", "valence_top_at": "zone-boundary point k = (0.5, −0.5, 0)", "conduction_bottom_at": "zone-boundary point k = (0.5, 0, −0.5)", "least_direct_gap_eV": 3.59, "least_direct_gap_at": "zone-boundary point k = (0.5, 0, 0)", "band_gap_with_spin_orbit_eV": 3.58}, "ground_state": {"method": "r²SCAN+rVV10", "program": "dft", "energy_above_hull_meV_per_atom": 299, "band_gap_eV": 1.73, "band_gap_with_spin_orbit_eV": 1.74, "magnetic_order": "ferromagnetic", "kind_of_order_is_decided_in_this_method": false}, "notes_on_the_results": {"notes": ["The valence top is in the majority spin, and the conduction bottom in the other.", "The gap with spin–orbit coupling is HSE06's, plus the 0.01 eV that the coupling adds to the gap in r²SCAN+rVV10 on this structure.", "The remaining notes are on the crystal's structure and ground state.", "Its volume ends 7% smaller than in the measured structure from which it began. The calculation leaves out thermal and zero-point expansion.", "The magnetic order is undecided, since the lowest states are too close to rank with confidence."]}, "run_times": {"this_property": ["HSE06 single point with band energies (43 atoms, 18 k-points, bands at 7 k-points, spin-polarised): 78 s on 32 vCPUs (AMD EPYC)."]}}